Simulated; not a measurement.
{"formula": "CrCoRh", "space_group": "Cmcm", "property": "relaxed structure and formation energy", "method": {"name": "r²SCAN", "program": "dft", "known_error": "On magnetic metals in our tests, it missed measured formation enthalpies by 0.08 eV per atom and volumes by 2% on average. Its competing phases and elements may have used any of our builds. Put on one zero, their energies agreed within 0.13 meV per atom in nine of ten, but about one magnetic run in fifty ended in another state."}, "notes": ["A learned potential took the relaxation's first steps, and DFT finished it. No distortion of lower symmetry was looked for, except any that an order of spins or orbitals brings, so the crystal may be unstable against one.", "The hull is built from a list of measured and predicted phases of these elements, in the same method. Most of those were relaxed by a learned potential and then loosely by DFT, which in a few left the potential's cell as it was.", "In our tests the cohesive energies of 22 transition metals missed by 0.4 eV per atom on average, and a compound carries its elements' errors in proportion.", "The states at the Fermi level are averaged over about 0.1 eV.", "The formation energy is relative to antiferromagnetic bcc Cr, ferromagnetic fcc Co (lower in r²SCAN than its usual form) and fcc Rh.", "Our list of phases has no other structure of this formula, so none was compared.", "r²SCAN puts the magnetic metals Cr, Fe and Co too low in energy beside many of their compounds, so one that has been made can seem unstable, most of all where that element is among its competing phases. In our tests, the formation energies of CoSb, Co₂P, Zr₂Co, HfCo₂, FeGe, FeSi and Cr₃Si lay about 0.1 to 0.2 eV per atom above measured ones, but those of Pt's alloys with Cr or Fe (CrPt₃, FePt, FePt₃ and Fe₃Pt) lay about as far below.", "r²SCAN can give a metal moments that are too large, or that the real one lacks, and can choose the wrong order.", "r²SCAN's large moments on Cr made several metals' volumes over 5% too large in our tests."], "caution": "Some of these results are doubtful; see the notes after them.", "values": {"formation_energy_eV_per_atom": 0.063, "energy_above_hull_meV_per_atom": 163, "cohesive_energy_eV_per_atom": 4.49, "band_gap_eV": 0.0, "states_at_fermi_level_per_eV_per_atom": 0.84, "unenhanced_sommerfeld_coefficient_mJ_per_K2_per_mol_of_atoms": 1.98, "density_g_per_cm3": 9.29, "volume_Å3_per_atom": 12.74, "magnetic_order": "antiferromagnetic", "kind_of_order_is_decided_in_this_method": true, "net_moment_μB_per_formula_unit": 0.0, "dimensions_of_bonding": 3, "is_polar": false, "nearest_neighbours_Å": {"Co–Rh": 2.56, "Cr–Rh": 2.6}, "neighbours": {"Cr": "6 Rh (4 at 2.60 and 2 at 2.67 Å), 4 Cr (2 at 2.63 and 2 at 2.69 Å) and 2 Co at 2.64 Å [anticuboctahedron]", "Co": "4 Rh (2 at 2.56 and 2 at 2.61 Å), 6 Co (4 at 2.58 and 2 at 2.69 Å) and 2 Cr at 2.64 Å [anticuboctahedron]", "Rh": "4 Co (2 at 2.56 and 2 at 2.61 Å), 6 Cr (4 at 2.60 and 2 at 2.67 Å) and 2 Rh at 2.69 Å [anticuboctahedron]"}, "lowest_mixture_of_other_formulas": [{"formula": "CrRh", "space_group": "P4/mmm", "share_of_atoms": 0.667, "formation_energy_eV_per_atom": -0.15, "structure_is_by_analogy": true}, {"formula": "Co", "share_of_atoms": 0.333}], "energy_above_that_mixture_meV_per_atom": 163}, "structure": {"cell": {"a": 2.69, "b": 13.497, "c": 4.209}, "sites": [["Cr", "4c", 0, 0.0586, 0.25], ["Co", "4c", 0, 0.7266, 0.25], ["Rh", "4c", 0, 0.3881, 0.25]], "relaxed_in": "r²SCAN", "before_relaxation": {"source": "a calculated one from the Alexandria database", "space_group": "Cmcm", "cell": {"a": 2.638, "b": 13.601, "c": 4.109}, "sites": [["Cr", "4c", 0, 0.0546, 0.25], ["Co", "4c", 0, 0.7241, 0.25], ["Rh", "4c", 0, 0.3899, 0.25]]}}, "notes_on_the_results": {"notes": ["In its magnetic order, a distortion shifts atoms by up to 0.04 Å, which is averaged out in the structure that is given."]}, "run_times": {"relaxation_and_ground_state": ["The learned potential PET-OMat, first guess at the structure, which DFT may not use (6 atoms): 7 s on 4 vCPUs (Intel Xeon).", "r²SCAN single point (6 atoms, 120 k-points, spin-polarised): 95 s on 4 vCPUs (AMD EPYC).", "r²SCAN relaxation, 12 runs (spin-polarised): from 7 s (6 atoms, 560 k-points, 2 steps) to 72 s (12 atoms, 252 k-points, 7 steps) on 16 vCPUs, summing to 6.3 min.", "r²SCAN single point, 23 runs: from 10 s (6 atoms, 630 k-points, light settings) to 46 s (6 atoms, 1,120 k-points, spin-polarised) on 4 vCPUs, summing to 9.1 min.", "r²SCAN single point, 22 runs (12 atoms, spin-polarised): from 6 s (280 k-points, light settings) to 93 s (486 k-points, light settings) on 16 vCPUs, summing to 8.2 min.", "r²SCAN single point with band energies (12 atoms, 800 k-points, bands at 396 k-points, spin-polarised): 33 s on 16 vCPUs (AMD EPYC).", "Together these used 4.7 vCPU-hours."]}}